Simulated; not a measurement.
{"formula": "CsLaCl4", "space_group": "Pnma", "property": "Bader charges", "method": {"name": "r²SCAN+rVV10, with Bader's analysis of the density", "program": "our DFT code", "known_error": "In our tests on over 100 crystals, our DFT code's and VASP's mean charges of an element differed by 0.01 e in the median, and by about 0.3 e at most, in perchlorates, where our DFT code's match a calculation with all the electrons."}, "notes": ["A Bader charge is not an oxidation state: in a salt it's usually smaller, and in an alloy it also counts how the atoms share the space.", "Our own script averages the atoms' charges, and gives any maximum of the density on a bond between two like atoms of a non-metal or metalloid to those atoms.", "The remaining notes are on the crystal's structure and ground state.", "The gap of a halide in r²SCAN+rVV10 is typically 25 to 35% too narrow, by our tests."], "structure": {"cell": {"a": 7.899, "b": 4.424, "c": 19.927}, "sites": [["Cs", "4c", 0.228, 0.25, 0.2015], ["La", "4c", 0.2493, 0.25, 0.944], ["Cl", "4c", 0.0049, 0.25, 0.059], ["Cl", "4c", 0.0959, 0.25, 0.8132], ["Cl", "4c", 0.107, 0.25, 0.3701], ["Cl", "4c", 0.141, 0.25, 0.5397]], "relaxed_in": "r²SCAN+rVV10", "starting_structure": "a calculated one from the Alexandria database"}, "values": {"mean_charges_e": {"Cs": 0.86, "La": 2.15, "Cl": -0.75}, "mean_basin_volumes_Å3": {"Cs": 36.1, "La": 20.0, "Cl": 29.3}}, "ground_state": {"method": "r²SCAN+rVV10", "program": "our DFT code", "energy_above_hull_meV_per_atom": 7, "magnetic_order": "none"}, "run_times": {"this_property": ["Our DFT code, r²SCAN+rVV10 single point with Bader charges (24 atoms, 56 k-points): 27 s on 16 vCPUs (Intel Xeon)."]}}